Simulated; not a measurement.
{"formula": "Ca3Fe2TiO8", "space_group": "P2_1", "property": "spontaneous polarisation and its reversal", "method": {"name": "r²SCAN+U (U = 2.5 eV on Fe and 1.4 eV on Ti), by the Berry phase along a path from a relaxed non-polar structure, at 0 K", "program": "The DFT code, with our own scripts for that structure, the path, the branch and the barrier", "known_error": "In our tests on 22 ferroelectric phases, the polarisation at 0 K was typically 28% from the one measured at finite temperature and usually too high, by half or more in all five with barriers under 5 meV per atom. At worst it was 6.6 times the measured one in SrBi₂Ta₂O₉ and 3.5 times in Sn₂P₂S₆, or 1.9 and 2.3 times other published values, which we took up only after seeing those misses. No measurement tests the barrier or the field."}, "notes": ["The polarisation is the change from the reference, a non-polar structure halfway to the reversed crystal, on the one branch that the Berry phase follows over 8 points of a path from there to the crystal, which are interpolated and not relaxed. It is the charge that this route carries, and one that moves other atoms, or turns whole molecules, can give another size or the opposite sign.", "The reference was relaxed with its symmetry held, and is given with its own axes, origin and order of sites.", "The shifts of the crystal's sites run from the reference to the crystal, and are measured from the mean of the O atoms.", "The reference is the top of the path. Another route could be easier.", "The ideal field comes from the path's steepest slope of the energy against the polarisation, with the whole crystal turning over at once. Real crystals switch at far lower fields, by moving the walls between domains, if they don't break down first.", "Of six far references that were found, DFT was given only the nearest two.", "References were sought only in the cell of the crystal's magnetic order. An antipolar order that needs a larger cell wasn't tried, and could lie far lower, even below the crystal.", "The remaining notes are on the crystal's structure and ground state.", "In our tests on oxides, the gap in r²SCAN with a U missed measured ones by 0.5 eV on average, and was about as often too wide as too narrow.", "r²SCAN+U can choose the wrong magnetic order, or give one to a crystal that really has none."], "caution": "Some of these results are doubtful; see the notes after them.", "values": {"spontaneous_polarisation_μC_per_cm2": 26.8, "switching_barrier_upper_bound_meV_per_atom": 51.6, "polar_well_depth_upper_bound_meV_per_atom": 51.6, "ideal_switching_field_upper_bound_MV_per_cm": 40.8, "its_components_along_the_axes_μC_per_cm2": {"b": -26.8}, "quanta_between_branches_μC_per_cm2": {"b": 26.0}, "shifts_along_the_polarisation_Å": {"Ca1": 0.27, "Ca2": 0.27, "Ca3": -0.09, "Fe1": 0.1, "Fe2": 0.4, "Ti": 0.1, "O1": -0.04, "O2": -0.04, "O3": -0.07, "O4": -0.07, "O5": 0.2, "O6": -0.45, "O7": 0.23, "O8": 0.25}, "reference_band_gap_eV": 1.74, "reference_energy_above_the_crystal_meV_per_atom": 51.6, "reference_structure": {"space_group": "P2_1/m", "cell": {"a": 5.575, "b": 5.373, "c": 11.277, "beta": 90.1}, "sites": [["Ca", "2e", 0.2216, 0.25, 0.3096], ["Ca", "2e", 0.2228, 0.25, 0.6912], ["Ca", "2e", 0.2284, 0.25, 0], ["Fe", "2e", 0.6863, 0.25, 0.5005], ["Fe", "2e", 0.7418, 0.25, 0.1705], ["Ti", "2e", 0.7334, 0.25, 0.8369], ["O", "2e", 0.3546, 0.25, 0.5004], ["O", "2e", 0.6618, 0.25, 0.9978], ["O", "2e", 0.8204, 0.25, 0.3525], ["O", "2e", 0.8226, 0.25, 0.6483], ["O", "4f", 0.0039, 0.5025, 0.1471], ["O", "4f", 0.4952, 0.5021, 0.2023]]}}, "structure": {"cell": {"a": 5.52, "b": 5.467, "c": 11.162, "beta": 90.06}, "sites": [["Ca", "2a", 0.2268, -0.0006, 0.1864], ["Ca", "2a", 0.2272, 0, 0.8137], ["Ca", "2a", 0.2287, 0.0655, 0.4993], ["Fe", "2a", 0.2564, 0.531, 0.3283], ["Fe", "2a", 0.3129, 0.4767, 0.9995], ["Ti", "2a", 0.2654, 0.5305, 0.6641], ["O", "2a", 0.0196, 0.8103, 0.3534], ["O", "2a", 0.0295, 0.8042, 0.6457], ["O", "2a", 0.1725, 0.5631, 0.8548], ["O", "2a", 0.1739, 0.5617, 0.1447], ["O", "2a", 0.3394, 0.5133, 0.5022], ["O", "2a", 0.3766, 0.1324, 0.0002], ["O", "2a", 0.4694, 0.2596, 0.7043], ["O", "2a", 0.4767, 0.2526, 0.2968]], "relaxed_in": "r²SCAN+U (U = 2.5 eV on Fe and 1.4 eV on Ti)", "starting_structure": "a calculated one from the Materials Project"}, "ground_state": {"method": "r²SCAN+U", "program": "dft", "energy_above_hull_meV_per_atom": 9, "magnetic_order": "antiferromagnetic"}, "notes_on_the_results": {"notes": ["The path has a gap at every point that was calculated.", "The search went on to far references, which take a large shear, or a shift of over 1.2 Å for some atom or 0.56 Å as a root mean square, but any that DFT was given couldn't be relaxed, or changed too far as it relaxed.", "The remaining notes are on the crystal's structure and ground state.", "In rougher runs, whose k-points may differ, another magnetic order lies only 2.7 meV per Fe above the one that is given, and has a gap in r²SCAN+U that is about 0.4 eV narrower."]}, "run_times": {"this_property": ["r²SCAN+U relaxation, 5 runs (56 atoms, spin-polarised): from 29 s (16 k-points, 2 steps) to 4.4 min (18 k-points, 20 steps) on 16 vCPUs (AMD EPYC), summing to 9.3 min.", "r²SCAN+U single point, 3 runs (56 atoms, spin-polarised): from 43 s (72 k-points) to 84 s (60 k-points) on 16 vCPUs (AMD EPYC), summing to 3.5 min.", "r²SCAN+U single point with band energies, 2 runs (56 atoms, 72 k-points, spin-polarised): 2.0 min (bands at 38 k-points) and 2.3 min (bands at 59 k-points) on 16 vCPUs (AMD EPYC).", "r²SCAN+U single point with Berry-phase polarisation, 8 runs (56 atoms, 45 k-points, spin-polarised): 40 to 71 s each on 16 vCPUs (AMD EPYC), summing to 8.5 min.", "The learned potential PET-OMat, screening of polarisation-switching paths (56 atoms, 6 paths): 1.8 min on 4 vCPUs (AMD EPYC).", "Together these used 6.9 vCPU-hours."]}}